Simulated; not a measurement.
{"formula": "K4Cu2SbAs", "space_group": "Amm2", "property": "phonon spectrum", "method": {"name": "harmonic phonons by finite displacements in r²SCAN+rVV10", "program": "The DFT code for the forces and phonopy 4.13 for the interpolation, with our own scripts for the force constants and sums", "known_error": "In our tests of r²SCAN on insulators without moments, the highest optical frequency at Γ, without any longitudinal shift, was typically 1.3% from the measured one (91 crystals) and the entropy at 298 K 1.2% (62), with nine in ten within about 6 and 4%, but one soft polar mode was 30% too low."}, "notes": ["The force constants are from frozen waves at 6 distinct wavevectors, on a superlattice that is at least 12 Å across.", "The LO–TO splitting is from Born charges and ε∞ found by perturbation theory with r²SCAN.", "The optical frequencies at Γ are without the shift of the longitudinal modes.", "The sums over the modes are given whether or not the crystal survives to each temperature, and leave out anharmonicity and thermal expansion.", "An instability between the calculated wavevectors could be missed, as could a weak one to a uniform strain.", "The Debye temperature is that of a Debye spectrum with the same mean frequency, and can lie far from the usual one, which rests on the sound waves.", "Wavevectors q are in the reciprocal axes of the conventional cell. After ≡ comes the shortest equivalent one.", "The values leave out spin–orbit coupling.", "The remaining notes are on the crystal's structure and ground state.", "The gap in r²SCAN+rVV10 is typically 20 to 30% too narrow, by our tests."], "caution": "Some of these results are doubtful; see the notes after them.", "structure": {"cell": {"a": 6.077, "b": 10.22, "c": 7.599}, "sites": [["K", "4d", 0, 0.1609, 0], ["K", "4e", 0.5, 0.1741, 0.3082], ["Cu", "4c", 0.2832, 0, 0.6721], ["Sb", "2a", 0, 0, 0.4326], ["As", "2b", 0.5, 0, 0.9217]], "relaxed_in": "r²SCAN+rVV10", "starting_structure": "a calculated one from the Open Quantum Materials Database"}, "values": {"has_imaginary_modes": false, "highest_frequency_cm-1": 286, "optical_frequencies_at_gamma_cm-1": [61, 80, 83, 84, 88, 90, 91, 96, 98, 101, 106, 111, 124, 125, 126, 129, 148, 152, 169, 241, 279], "highest_longitudinal_frequency_at_gamma_cm-1": 286, "frequencies_at_zone_boundary_cm-1": {"q = (1/2, 1/2, 1/2)": [27, 52, 61, 61, 71, 75, 78, 82, 87, 89, 94, 95, 100, 104, 109, 111, 132, 134, 141, 148, 161, 166, 245, 276], "q = (0, 0, 1) ≡ (0, 1, 0)": [30, 36, 37, 61, 69, 72, 84, 85, 92, 95, 98, 98, 112, 113, 115, 120, 123, 128, 134, 148, 158, 167, 241, 279], "q = (1/2, 0, 0)": [39, 42, 49, 64, 64, 71, 71, 75, 89, 92, 99, 101, 104, 106, 114, 117, 134, 135, 136, 150, 154, 163, 248, 278], "q = (0, 1/2, 1/2)": [47, 48, 59, 61, 75, 76, 80, 82, 85, 89, 97, 98, 100, 105, 116, 119, 124, 128, 138, 147, 156, 169, 241, 283], "q = (1/2, 0, 1) ≡ (1/2, 1, 0)": [53, 56, 65, 67, 68, 72, 75, 86, 86, 89, 90, 94, 100, 102, 119, 122, 126, 127, 141, 149, 152, 162, 246, 277]}, "dispersion_cm-1": {"(ζ, 0, 0)": {"ζ = 0": [0, 0, 0, 61, 80, 83, 84, 88, 90, 96, 97, 101, 106, 109, 111, 124, 125, 126, 129, 148, 152, 169, 249, 279], "ζ = 1/8*": [11, 18, 21, 59, 78, 83, 83, 87, 88, 96, 96, 99, 104, 110, 112, 125, 126, 129, 130, 148, 151, 168, 249, 279], "ζ = 1/4*": [21, 35, 39, 55, 73, 78, 78, 84, 86, 94, 96, 98, 103, 111, 112, 126, 130, 133, 133, 148, 150, 167, 249, 279], "ζ = 3/8*": [31, 47, 49, 51, 71, 73, 73, 78, 88, 93, 94, 101, 103, 109, 112, 122, 133, 133, 135, 150, 152, 165, 249, 278], "ζ = 1/2": [39, 42, 49, 64, 64, 71, 71, 75, 89, 92, 99, 101, 104, 106, 114, 117, 134, 135, 136, 150, 154, 163, 248, 278]}, "(0, ζ, 0)": {"ζ = 0": [0, 0, 0, 61, 80, 83, 86, 89, 90, 91, 96, 98, 101, 106, 117, 124, 125, 126, 148, 152, 152, 169, 241, 279], "ζ = 1/4*": [9, 12, 31, 65, 76, 83, 85, 88, 88, 93, 96, 98, 104, 105, 115, 119, 125, 129, 142, 152, 157, 169, 241, 279], "ζ = 1/2*": [21, 24, 53, 58, 79, 79, 83, 84, 90, 96, 98, 98, 101, 108, 114, 116, 124, 126, 139, 150, 160, 169, 241, 279], "ζ = 3/4*": [31, 33, 41, 62, 72, 75, 84, 85, 91, 95, 98, 100, 107, 111, 114, 116, 123, 128, 136, 149, 160, 168, 241, 279], "ζ = 1": [30, 36, 37, 61, 69, 72, 84, 85, 92, 95, 98, 98, 112, 113, 115, 120, 123, 128, 134, 148, 158, 167, 241, 279]}, "(0, 0, ζ)": {"ζ = 0": [0, 0, 0, 61, 83, 84, 88, 88, 91, 96, 97, 98, 101, 111, 119, 124, 125, 127, 129, 148, 152, 169, 241, 286], "ζ = 1/4": [12, 27, 37, 64, 75, 82, 85, 87, 89, 95, 98, 98, 108, 110, 113, 121, 127, 128, 129, 150, 152, 169, 241, 285], "ζ = 1/2*": [13, 46, 60, 60, 73, 76, 80, 82, 85, 96, 97, 98, 102, 115, 116, 119, 127, 129, 132, 147, 152, 170, 241, 283], "ζ = 3/4*": [27, 44, 47, 58, 71, 76, 84, 86, 87, 89, 98, 98, 109, 114, 119, 120, 125, 126, 133, 147, 155, 168, 241, 281], "ζ = 1": [30, 36, 37, 61, 69, 72, 84, 85, 92, 95, 98, 98, 112, 113, 115, 120, 123, 128, 134, 148, 158, 167, 241, 279]}}, "density_of_states": {"bin_width_cm-1": 20, "percent_of_modes": [0, 4, 8, 15, 22, 16, 13, 9, 4, 0, 0, 0, 4, 3, 1]}, "mean_frequency_cm-1": 113, "mean_frequency_by_element_cm-1": {"K": 104, "Cu": 124, "Sb": 101, "As": 136}, "debye_temperature_of_the_mean_frequency_K": 216, "widest_gap_cm-1": 71, "branch_groups": [{"branches": 22, "range_cm-1": [0, 170], "kinetic_energy_percent": {"K": 55, "Cu": 21, "Sb": 13, "As": 11}}, {"branches": 1, "range_cm-1": [241, 249], "kinetic_energy_percent": {"Cu": 73, "As": 19}}, {"branches": 1, "range_cm-1": [276, 286], "kinetic_energy_percent": {"Cu": 62, "As": 34}}], "zero_point_energy_meV_per_atom": 20.9, "vibrational_free_energy_meV_per_atom": {"50 K": 20, "100 K": 13, "200 K": -15, "298 K": -55, "600 K": -221, "1000 K": -501}, "vibrational_entropy_J_per_K_mol_atoms": {"50 K": 7.5, "100 K": 18.8, "200 K": 34.0, "298 K": 43.5, "600 K": 60.7, "1000 K": 73.4}, "isochoric_heat_capacity_J_per_K_mol_atoms": {"50 K": 12.5, "100 K": 19.8, "200 K": 23.4, "298 K": 24.2, "600 K": 24.8, "1000 K": 24.9}, "isochoric_specific_heat_at_298_K_J_per_g_K": 0.403, "mean_on_site_force_constant_N_per_m": {"K": 27, "Cu": 80, "Sb": 96, "As": 105}, "rms_displacement_along_one_axis_at_298_K_Å": null, "rms_displacement_along_one_axis_at_0_K_Å": null, "rms_displacement_by_axis_at_298_K_Å": null}, "ground_state": {"method": "r²SCAN+rVV10", "program": "dft", "energy_above_hull_meV_per_atom": 12, "magnetic_order": "none"}, "notes_on_the_results": {"notes": ["No mode is imaginary at the wavevectors that were calculated. Between them the interpolation dips to 9i cm⁻¹ in a few modes, which is probably its own error. Calculated directly at q = (0, 0, 1/4), where it gave 9i, the lowest mode is 12 cm⁻¹.", "The zone's boundary is listed only where a wave doubles the cell. The softest mode there has 34% of its kinetic energy on Sb, 31% on Cu, 20% on As and 16% on K.", "The displacements are unsettled and may be far off, and the sums at 50 to 200 K are less sure than the rest, since they rest on the longest waves, which the interpolation makes too soft.", "The dispersion's lines are in the reciprocal axes of the conventional cell, and run from Γ up to the wave that doubles the primitive cell. A point with * is interpolated, which is least sure for the lowest branches, and can make a real mode imaginary. At ζ = 0 the longitudinal modes have their shift for that direction. Here the interpolation may well make the lowest modes too soft."]}, "run_times": {"this_property": ["r²SCAN+rVV10 single point, 2 runs (8 atoms): 38 s (120 k-points) and 47 s (128 k-points) on 4 vCPUs (Intel Xeon).", "r²SCAN+rVV10 single point, 73 runs: from 8 s (8 atoms, 128 k-points) to 2.2 min (64 atoms, 15 k-points) on 16 vCPUs (Intel Xeon), summing to 34 min.", "r²SCAN DFPT permittivity and Born charges with their ground state (8 atoms, 105 k-points, further k-points of its own for the field's response): 44 s on 16 vCPUs (Intel Xeon).", "phonopy, phonon spectrum and thermal properties from given force constants (8 atoms): 1 s on 4 vCPUs (AMD EPYC).", "phonopy, phonon density of states from given force constants (8 atoms): 1 s on 4 vCPUs (AMD EPYC).", "phonopy, phonon dispersion from given force constants (8 atoms): 2 s on 4 vCPUs (AMD EPYC).", "Together these used 9.5 vCPU-hours."]}}